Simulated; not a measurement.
{"formula": "Ba2AgGe3", "space_group": "Fmmm", "property": "Bader charges", "method": {"name": "r²SCAN, with Bader's analysis of the density", "program": "our DFT code", "known_error": "In our tests on over 100 crystals, our DFT code's and VASP's mean charges of an element differed by 0.01 e in the median, and by about 0.3 e at most, in perchlorates, where our DFT code's match a calculation with all the electrons."}, "notes": ["A Bader charge is not an oxidation state: in a salt it's usually smaller, and in an alloy it also counts how the atoms share the space.", "Our own script averages the atoms' charges, and gives any maximum of the density on a bond between two like atoms of a non-metal or metalloid to those atoms.", "Electrons between the atoms, as in an electride, count as an atom's unless the density has a maximum there."], "structure": {"cell": {"a": 8.881, "b": 9.915, "c": 15.324}, "sites": [["Ba", "8f", 0.25, 0.25, 0.25], ["Ba", "8h", 0, 0.2458, 0], ["Ag", "8i", 0, 0, 0.3336], ["Ge", "8i", 0, 0, 0.1625], ["Ge", "16n", 0.2457, 0, 0.0815]], "relaxed_in": "r²SCAN", "starting_structure": "a calculated one, made by putting other elements into a structure from the Materials Project or the Crystallography Open Database and relaxing it with the learned potential PET-OMat"}, "values": {"mean_charges_e": {"Ba": 1.27, "Ag": -0.44, "Ge": -0.7}, "mean_basin_volumes_Å3": {"Ba": 28.6, "Ag": 26.7, "Ge": 28.3}}, "ground_state": {"method": "r²SCAN", "program": "our DFT code", "energy_above_hull_meV_per_atom": 0, "magnetic_order": "none"}, "run_times": {"this_property": ["Our DFT code, r²SCAN single point with Bader charges (12 atoms, 288 k-points): 17 s on 16 vCPUs (AMD EPYC)."]}}